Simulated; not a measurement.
{"formula": "AgRuO3", "space_group": "R-3", "property": "magnetic ground state among collinear orders", "method": {"name": "r²SCAN", "program": "dft", "known_error": "On insulators without a U in our tests, it told rightly whether a magnet has a net moment or is an antiferromagnet in 124 of 135, missed measured ordered moments by 0.4 μB on average, and gave an order to 9 of 22 that really have none. Its competing phases and elements may have used one too. Put on one zero, their energies agreed within 0.13 meV per atom in nine of ten, but about one magnetic run in fifty ended in another state."}, "notes": ["The moments are spins alone, and a site's is that within a sphere whose radius is about 0.4 of its atom's shortest bond. That holds only a third to three quarters of a 4d or 5d ion's spin."], "caution": "Some of these results are doubtful; see the notes after them.", "structure": {"cell": {"a": 5.244, "c": 15.988}, "sites": [["Ag", "6c", 0, 0, 0.1382], ["Ru", "6c", 0, 0, 0.3377], ["O", "18f", 0.0065, 0.3843, 0.9334]], "relaxed_in": "r²SCAN", "starting_structure": "a calculated one from the Open Quantum Materials Database"}, "values": {"magnetic_order": "antiferromagnetic", "kind_of_order_is_decided_in_this_method": true, "net_moment_μB_per_formula_unit": 0.0, "site_moments_μB": {"Ru": [1.34, -1.34], "O": [0.03, -0.03]}, "list_of_orders": [{"order": "the ground state's order (spins opposed in all of the Ru–Ru pairs at 3.01 Å, none at 5.20 Å and all at 5.24 Å)", "energy_meV_per_magnetic_atom": -114}, {"order": "spins opposed in all of the Ru–Ru pairs at 3.01 Å, none at 5.20 Å and none at 5.24 Å", "energy_meV_per_magnetic_atom": -111}, {"order": "spins opposed in 2/3 of the Ru–Ru pairs at 3.01 Å, 2/3 at 5.20 Å and all at 5.24 Å", "energy_meV_per_magnetic_atom": -92}, {"order": "spins opposed in 2/3 of the Ru–Ru pairs at 3.01 Å, 2/3 at 5.20 Å and none at 5.24 Å", "energy_meV_per_magnetic_atom": -87}, {"order": "parallel spins", "energy_meV_per_magnetic_atom": 0}]}, "ground_state": {"method": "r²SCAN", "program": "dft", "energy_above_hull_meV_per_atom": 0}, "notes_on_the_results": {"notes": ["By their coarse meshes of k-points, the list's energies can be several meV off.", "In a separate calculation of its elastic constants at 0 K, a strain lowered the structure's energy, so it came out mechanically unstable. These values are for it undistorted.", "Spins are opposed in all of the Ru–Ru pairs at 3.03 Å. The spins form alternating (101) layers, 1.4 to 3.0 Å apart.", "This is the lowest state found from 13 collinear starts. The list's distances and energies, per Ru, are from rougher runs with fewer k-points, on the structure relaxed from parallel spins. With the two compared states relaxed and with the full k-points, this state lies 132 meV per Ru below parallel spins. The list leaves out further states, from −76 up. In the list, the state at 0 is a metal.", "Without a U, the gap in r²SCAN of a compound with moments on an open d shell can be several times too narrow.", "The ground state leaves out spin–orbit coupling, which is strong on Ru, and can change or remove the moments, and with them the order and any gap."]}}